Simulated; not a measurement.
{"formula": "Ca2RuSbO7", "space_group": "Fd-3m", "property": "random alloy", "of": {"alloy": "Ca2(Ru1-xSbx)2O7", "x": 0.5}, "method": {"name": "r²SCAN on a special quasirandom cell of 88 atoms, at 0 K and without the entropy of mixing; the gap is HSE06's without spin–orbit coupling, from that cell's highest filled level to its lowest empty one", "program": "The DFT code, and icet 4.0 for the arrangement", "known_error": "In our one test on a magnet of a 4d or 5d metal HSE06's gap was about 2 eV wider than the measured one, and in 44 magnetic insulators of 3d metals it missed by 0.7 eV on average."}, "notes": ["The gap is that of one small arrangement, whose outermost levels may lie on a few atoms, so it can differ in a larger cell.", "Without a U, r²SCAN's gap in a compound with moments on an open d shell can be several times too narrow, or missing.", "HSE06 can hold up the moments of an open d shell, and open a false gap in a compound that is really a metal, or make a real gap far too wide.", "r²SCAN can choose the wrong magnetic order for an end member, or give one to a crystal that really has none.", "Spin–orbit coupling is left out, though it is strong on Ru, and can change or remove the moments, and with them the order and any gap.", "The distances are means over each shared site's 6 nearest atoms.", "The formation energy is relative to fcc Ca, hcp Ru, rhombohedral Sb and O₂ molecules."], "values": {"band_gap_eV": 0.91, "mixing_energy_meV_per_atom": 10.4, "interaction_parameter_eV_per_shared_site": 0.228, "formation_energy_eV_per_atom": -2.143, "net_spin_moment_μB_per_atom": 0.0, "mean_sizes_of_spin_moments_in_atomic_spheres_μB": {"Ru": 1.45, "O": 0.06}, "density_g_per_cm3": 5.08, "volume_Å3_per_atom": 12.34, "volume_above_vegards_law_percent": 0.2, "mean_nearest_neighbour_distances_Å": {"Ru–O": 1.94, "Sb–O": 1.98}}, "structure": {"origin_choice": 2, "cell": {"a": 10.278}, "sites": [["Ca", "16c", 0, 0, 0], [{"Ru": 0.5, "Sb": 0.5}, "16d", 0.5, 0.5, 0.5], ["O", "8a", 0.125, 0.125, 0.125], ["O", "48f", 0.4286, 0.125, 0.125]], "relaxed_in": "r²SCAN", "starting_structure": "one between the relaxed Ca2Ru2O7 and Ca2Sb2O7, both begun in the structure of Ca2Ru2O7, which is a calculated one from the Materials Project"}, "ground_state": {"method": "r²SCAN", "program": "dft", "energy_above_hull_meV_per_atom": 28}, "notes_on_the_results": {"notes": ["Among measured and predicted phases the hull is of Ca2Ru2O7 (Ima2) and Ca2Sb2O7 (Imma), and lies 18 meV per atom below the end members in this structure, from which the mixing energy is taken.", "The cell's spins were started in the antiferromagnetic order that was found for Ca2Ru2O7. No other start was tried, so a lower state may exist, and a real alloy's spins may be disordered. The mixing energy is taken from each end member's own lowest state, which for Ca2Sb2O7 has no moments.", "The structure is the supercell's average, in Ca2Ru2O7's symmetry, and the atoms lie up to 0.09 Å from its sites. A learned potential took the relaxation's first steps, and DFT finished it."]}, "run_times": {"this_property": ["r²SCAN single point, 4 runs (22 atoms): from 7 s (5×5×5 k-mesh, light settings) to 15 s (4×4×4 k-mesh, spin-polarised) on 4 vCPUs (AMD EPYC), summing to 46 s.", "r²SCAN single point, 9 runs (spin-polarised): from 14 s (22 atoms, 5×5×5 k-mesh, light settings) to 30 s (44 atoms, 245 k-points) on 16 vCPUs, summing to 3.0 min.", "r²SCAN relaxation, 3 runs (spin-polarised): from 15 s (22 atoms, 6×6×6 k-mesh, 5 steps) to 71 s (44 atoms, 72 k-points, 6 steps) on 16 vCPUs (AMD EPYC), summing to 2.5 min.", "r²SCAN single point with band energies, 3 runs (44 atoms, 72 k-points, spin-polarised): from 40 s (bands at 7 k-points) to 1.7 min (bands at 32 k-points) on 16 vCPUs, summing to 3.4 min.", "The learned potential PET-MAD, first guess at the structure, which DFT may not use (22 atoms): 13 s on 4 vCPUs (Intel Xeon).", "r²SCAN single point, 2 runs (22 atoms): 11 s (5×5×5 k-mesh) and 16 s (4×4×4 k-mesh, spin-polarised) on 4 vCPUs (AMD EPYC).", "r²SCAN single point (88 atoms, 45 k-points, spin-polarised): 4.2 min on 16 vCPUs (AMD EPYC).", "r²SCAN relaxation (22 atoms, 4×4×4 k-mesh, 5 steps): 14 s on 4 vCPUs (AMD EPYC).", "r²SCAN relaxation (88 atoms, 3×3×3 k-mesh, spin-polarised, 6 steps): 5.0 min on 16 vCPUs (AMD EPYC).", "r²SCAN single point with band energies, 3 runs: from 8 s (22 atoms, 5×5×5 k-mesh, bands at 32 k-points) to 13 min (88 atoms, 45 k-points, bands at 125 k-points, spin-polarised) on 16 vCPUs (AMD EPYC), summing to 20 min.", "r²SCAN single point with band energies (22 atoms, 5×5×5 k-mesh, bands at 2 k-points): 9 s on 4 vCPUs (AMD EPYC).", "The learned potential PET-OMat, relaxations of the shaken end members, with the choice of their supercell (88 atoms): 32 s on 4 vCPUs (Intel Xeon).", "icet and the learned potential PET-OMat, search for a special quasirandom structure, and its relaxation to start DFT from (88 atoms): 35 s on 4 vCPUs (AMD EPYC).", "HSE06 single point with band energies, 2 runs (88 atoms, 8 k-points, bands at 2 k-points, spin-polarised): 4.5 to 5.0 min each on 32 vCPUs (AMD EPYC).", "PBEsol+U single point, 6 runs (88 atoms, 4 k-points, spin-polarised): 29 to 39 s each on 16 vCPUs (AMD EPYC), summing to 3.3 min.", "PBEsol+U search for the lowest filling of the orbitals (88 atoms, 4 k-points, spin-polarised, light settings): 2.6 min on 16 vCPUs (AMD EPYC).", "Together these used 17 vCPU-hours.", "Its runs, timed or not, include those on its pure end members."]}}